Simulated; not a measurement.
{"material": "amorphous Sb₄₀As₂₁Si₉Se₃₀", "nominal_atomic_percent": {"As": 21.0, "Sb": 40.0, "Se": 30.0, "Si": 9.0}, "how_its_cells_were_made": "A learned potential (a NEP) cooled 6 melts of about 100 atoms (starting temperature 1200 K) at 0.7 K/ps, under 0.3 GPa, and another, PET-MAD, annealed them. VASP, in r²SCAN+rVV10 without spin, then relaxed each glass's atoms and volume at 0 K. The melts were cooled under a load, which was chosen to bring six trial glasses near their measured densities. So fast a quench leaves more disorder than a real glass has, and the composition may really crystallise or unmix.", "cell": "Number 1 of 6. One cell's values scatter about the glass's.", "atoms_in_the_cell": {"As": 21, "Sb": 39, "Se": 29, "Si": 9}, "structure": {"method": "A learned potential's quench, last relaxed in r²SCAN+rVV10 by our DFT code.", "cubic_cell_side_angstrom": 14.204, "positions_angstrom": {"As": [[4.14, 7.68, 13.44], [13.88, 1.26, 9.44], [6.04, 0.53, 3.71], [1.38, 7.61, 8.03], [1.9, 6.16, 9.91], [12.94, 11.25, 0.64], [5.61, 4.95, 6.67], [5.49, 12.92, 5.31], [6.14, 9.12, 6.71], [6.92, 1.92, 5.5], [1.18, 13.61, 10.22], [2.67, 0.51, 11.84], [0.58, 9.75, 14.04], [10.51, 4.6, 5.59], [6.0, 4.84, 9.07], [1.72, 2.2, 8.32], [2.07, 10.65, 6.57], [7.1, 12.45, 1.04], [13.33, 4.96, 2.69], [5.68, 12.73, 11.01], [2.7, 14.13, 8.31]], "Sb": [[12.42, 9.84, 2.96], [9.59, 2.73, 3.91], [10.99, 2.37, 11.94], [8.42, 0.23, 6.99], [8.7, 5.7, 9.03], [2.59, 11.4, 13.42], [9.6, 5.06, 1.24], [4.88, 9.99, 0.34], [0.86, 8.05, 11.72], [5.55, 2.16, 9.22], [11.45, 8.27, 13.66], [11.02, 0.21, 13.82], [8.4, 6.25, 6.17], [4.51, 2.44, 6.55], [4.45, 7.12, 9.89], [9.41, 10.03, 9.27], [11.16, 13.88, 10.99], [12.57, 9.64, 11.36], [1.09, 10.18, 8.96], [13.87, 5.85, 7.0], [9.98, 6.0, 12.7], [4.61, 11.19, 7.76], [0.71, 1.48, 13.39], [13.98, 6.05, 13.53], [4.15, 7.26, 6.99], [8.47, 13.77, 2.96], [13.72, 3.1, 11.37], [8.98, 9.15, 6.47], [3.08, 2.83, 10.54], [13.43, 13.33, 12.7], [6.43, 10.37, 12.1], [3.03, 6.22, 1.22], [8.05, 12.11, 5.29], [12.3, 11.09, 6.44], [11.46, 3.2, 7.8], [8.81, 11.54, 13.36], [0.56, 7.68, 1.59], [6.82, 6.5, 2.5], [11.69, 3.08, 1.82]], "Se": [[7.71, 7.32, 12.45], [2.02, 4.73, 13.51], [2.29, 13.04, 1.21], [10.58, 0.98, 5.58], [5.66, 4.05, 2.75], [7.0, 12.21, 9.08], [11.08, 11.72, 4.2], [3.58, 10.0, 10.0], [10.66, 12.11, 8.2], [7.8, 9.35, 3.4], [13.35, 14.16, 2.79], [5.7, 4.44, 13.18], [12.65, 7.65, 5.52], [10.41, 7.04, 2.76], [7.36, 0.13, 11.85], [8.13, 2.08, 0.56], [4.45, 11.21, 3.89], [1.84, 5.59, 5.06], [0.58, 10.74, 3.71], [9.03, 3.13, 8.69], [1.99, 2.6, 2.69], [13.94, 2.37, 5.4], [9.55, 9.54, 0.67], [4.77, 1.23, 0.32], [11.78, 5.52, 8.93], [11.59, 8.55, 9.25], [2.42, 13.91, 4.72], [4.6, 7.58, 3.57], [13.48, 13.41, 6.8]], "Si": [[5.79, 9.41, 4.34], [1.5, 12.94, 6.61], [11.85, 5.99, 4.19], [6.83, 0.29, 14.06], [6.05, 3.08, 0.76], [6.17, 6.56, 13.99], [0.76, 3.95, 4.07], [0.3, 12.3, 2.07], [0.8, 1.05, 3.89]]}}, "density": {"method": "The volume that VASP's r²SCAN+rVV10 gave after the learned potential's quench.", "known_error": "It was about 4% under the measured density in 32 chalcogenide glasses and films.", "g_per_cm3": 5.14}, "thermal_conductivity": {"method": "Calculated by the harmonic theory of Allen and Feldman, in r²SCAN+rVV10 without spin, by our plane-wave PAW DFT code. That relaxed the cell's atoms again at its volume, to 0.003 eV/Å, and found its force constants by perturbation theory, at 300 eV and Γ. They were interpolated to 4×4×4 wavevectors, with the long-ranged forces of the Born charges. A mode's diffusivity sums its couplings to the others by the heat flux, and we gave that sum's delta function a Gaussian's standard deviation of 0.41 meV, which is four spacings of the lower half of the modes. The modes have Bose–Einstein statistics, and the structure is frozen at every temperature. Anharmonicity, the long free paths of sound waves, any electrons' heat and a film's interfaces are left out.", "known_error": "It usually reads low, and it failed its check on changes. For about 35 chalcogenide glasses and films at room temperature, it gave a median of about 0.75 of the measured value, and 0.6 to 1.15 for eight in ten. Most bulk selenides read about 0.7, as did Ge₂Sb₂Te₅, the best-measured film, while one laboratory's films and two Te-rich glasses mostly read high. It followed the changes among bulk Ge–Ga–Se glasses, but among like tellurides it did worse than assuming none. Other temperatures are unchecked, and many such glasses soften or crystallise below 600 K.", "at_300_k_w_per_m_k": 0.145, "along_x_y_and_z_at_300_k_w_per_m_k": [0.142, 0.164, 0.128], "by_temperature_w_per_m_k": {"100 K": 0.133, "150 K": 0.14, "200 K": 0.143, "250 K": 0.144, "300 K": 0.145, "400 K": 0.146, "500 K": 0.146, "600 K": 0.146}}, "dielectric_response": {"method": "Perturbation theory in r²SCAN+rVV10 by our DFT code, on one shifted k-point, with the ions' part from the harmonic modes at Γ. One soft mode can dominate that part in a cell.", "known_error": "These weren't checked against measurements, and defect levels in a quenched cell's gap can inflate them. In 99 chalcogenide cells the electronic constant was a median 6% above that of a method in VASP, and the static one 9%. In this cell, the program warned that the k-points may be too few for this response.", "electronic_dielectric_constant": 15.7, "static_dielectric_constant": 29.4, "mean_born_charges_e": {"As": -0.56, "Sb": 1.21, "Se": -1.97, "Si": 2.43}}, "run_times": ["r²SCAN+rVV10 relaxation, perturbation theory with a field and Allen–Feldman sums in our DFT code (98 atoms): 954 s on 16 vCPUs (AMD EPYC)."]}